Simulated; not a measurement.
{"formula": "YMn8Fe4", "space_group": "Cm", "property": "plasma frequency and Fermi velocity", "method": {"name": "r²SCAN", "program": "The DFT code and BoltzTraP2 26.3.1", "known_error": "In our tests on 28 metals, its plasma frequencies missed the measured ones by 13% in the median and were mostly too high, most of all in the magnets Fe and FeSn, at 1.7 and 2.6 times the measured."}, "notes": ["BoltzTraP2 interpolated the bands from 814 irreducible k-points. The sums over the Fermi surface are at 300 K, without spin–orbit coupling. The plasma frequency is Drude's, unscreened. All electrons are taken to have one mean free path λ, which isn't calculated. Correlations that make electrons heavier are left out.", "These are the figures of the magnetic order that is given, and can change much with that order.", "The remaining notes are on the crystal's structure and ground state.", "r²SCAN puts the magnetic metals Cr, Fe and Co too low in energy beside many of their compounds, so one that has been made can seem unstable, most of all where that element is among its competing phases.", "r²SCAN can give a metal moments that are too large, or that the real one lacks, and can choose the wrong order.", "r²SCAN's large moments on Mn made several metals' volumes over 5% too large in our tests."], "structure": {"cell": {"a": 12.396, "b": 4.834, "c": 8.734, "beta": 134.78}, "sites": [["Y", "2a", 0, 0, 0], ["Mn", "2a", 0.0006, 0, 0.6451], ["Mn", "2a", 0.0126, 0, 0.3712], ["Mn", "2a", 0.2847, 0, 0.7947], ["Mn", "2a", 0.3554, 0, 0.3706], ["Mn", "2a", 0.507, 0, 0.8043], ["Mn", "2a", 0.5086, 0, 0.2376], ["Mn", "2a", 0.6392, 0, 0.654], ["Mn", "2a", 0.7244, 0, 0.2389], ["Fe", "4b", 0.2546, 0.2443, 0.0152], ["Fe", "4b", 0.2612, 0.2508, 0.5286]], "relaxed_in": "r²SCAN", "starting_structure": "a calculated one from the Materials Project"}, "values": {"plasma_frequency_eV": 1.66, "rms_fermi_velocity_1e5_m_per_s": 1.43, "resistivity_times_mean_free_path_1e-16_ohm_m2": 27.5, "lowest_plasma_frequency_eV": 1.3, "highest_plasma_frequency_eV": 2.07, "resistivity_times_mean_free_path_along_best_axis_1e-16_ohm_m2": 18.7, "resistivity_times_mean_free_path_along_worst_axis_1e-16_ohm_m2": 42.0, "spin_polarisation_of_current_percent": 12}, "ground_state": {"method": "r²SCAN", "program": "dft", "energy_above_hull_meV_per_atom": 66, "magnetic_order": "ferrimagnetic"}, "notes_on_the_results": {"notes": ["The plasma frequency is 2.07 eV along b, 1.52 at 11° from c and 1.30 at 11° from the normal to the bc plane, with a root mean square of 1.66.", "The resistivity times λ is 18.7 × 10⁻¹⁶ Ω m² along b, 31.6 at 9° from c and 42.0 at 9° from the normal to the bc plane, with a harmonic mean of 27.5.", "The mean plasma frequency is 1.25 eV for the majority spin and 1.10 eV for the minority spin, which add in squares. In these sums the two spins have 0.41 and 0.33 states per eV and atom, with root-mean-square velocities of 1.43 and 1.42 × 10⁵ m/s. With one relaxation time, the current's spin polarisation is 12%, in favour of the majority spin.", "The remaining notes are on the crystal's structure and ground state.", "The crystal's relaxation began in space group I4/mmm with 13 atoms in the primitive cell, and didn't keep that symmetry."]}, "run_times": {"this_property": ["r²SCAN single point with band energies, 6 runs (13 atoms, 640 k-points, spin-polarised): from 75 s (bands at 112 k-points) to 2.4 min (bands at 407 k-points) on 16 vCPUs (AMD EPYC), summing to 11 min.", "BoltzTraP2, band interpolation and Boltzmann transport, 3 runs (13 atoms, 15 bands): from 8 s (112 irreducible k-points) to 9 s (814 irreducible k-points) on 4 vCPUs (Intel Xeon), summing to 25 s.", "Together these used 3.0 vCPU-hours."]}}